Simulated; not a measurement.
{"formula": "Bi2S3", "space_group": "Pnma", "property": "the optical frequencies, with the atoms that move in each", "method": {"name": "lattice dynamics at Γ, starting from the crystal as relaxed in B3LYP", "program": "our DFT code", "run_in": "B3LYP", "as_run": ["Our DFT code calculated the vibrations at Γ by perturbation theory in B3LYP, for the relaxed crystal. The force constants come from a coarser k-mesh than usual, and are corrected by the change that r²SCAN shows between the two."], "in_general": "The harmonic frequencies at the zone centre of the primitive cell are calculated in the ground state's own method and magnetic order, for a metal or an insulator. They leave out the longitudinal shift, anharmonicity and the rest of the zone, so they can't show that a crystal is stable. Against 15 or more crystals' measurements, r²SCAN's and HSE06's highest frequency was typically 2 or 3% off, more if soft. Our DFT code gives the force constants, or VASP the forces on displaced atoms, from which our own scripts take them. The scripts impose the crystal's symmetry and the acoustic sum rule, and find the modes."}, "notes": ["Our DFT code calculated the vibrations at Γ by perturbation theory in B3LYP, for the relaxed crystal. The force constants come from a coarser k-mesh than usual, and are corrected by the change that r²SCAN shows between the two."], "caution": "Some of these results are doubtful; see the notes after them.", "values": {"lowest_optical_vibration_at_Γ_in_cm⁻¹": -13, "highest_vibration_at_Γ_without_the_longitudinal_shift_in_cm⁻¹": 307}, "structure": {"cell": {"a": 12.806, "b": 4.053, "c": 11.457}, "sites": [["Bi", "4c", 0.0343, 0.25, 0.1694], ["Bi", "4c", 0.3608, 0.25, 0.9656], ["S", "4c", 0.0435, 0.25, 0.6283], ["S", "4c", 0.197, 0.25, 0.3148], ["S", "4c", 0.3797, 0.25, 0.5532]], "relaxed_in": "B3LYP", "starting_structure": "a measured one from the Crystallography Open Database"}, "notes_on_the_results": {"notes": ["Optical vibrations at Γ in cm⁻¹, each with the element that has the largest share of its kinetic energy: 13i (82% Bi), 21 (82% Bi), 22 (86% Bi), 28 (97% Bi), 30 (91% Bi), 30 (98% Bi), 36 (92% Bi), 37 (94% Bi), 40 (95% Bi), 43 (86% Bi), 43 (86% Bi), 44 (94% Bi), 44 (94% Bi), 55 (89% Bi), 63 (69% Bi), 64 (88% Bi), 65 (69% Bi), 77 (89% Bi), 81 (88% Bi), 88 (83% S), 90 (93% Bi), 91 (84% S), 91 (91% Bi), 106 (69% S), 110 (74% S), 147 (98% S), 149 (98% S), 159 (99% S), 161 (100% S), 164 (97% S), 166 (98% S), 189 (87% S), 189 (84% S), 193 (95% S), 195 (95% S), 197 (97% S), 199 (97% S), 205 (95% S), 206 (96% S), 213 (97% S), 214 (96% S), 228 (90% S), 232 (86% S), 233 (96% S), 235 (91% S), 240 (90% S), 243 (95% S), 254 (88% S), 264 (90% S), 273 (96% S), 278 (93% S), 280 (92% S), 282 (89% S), 283 (91% S), 287 (91% S), 300 (89% S), 307 (88% S). In a polar crystal these are the transverse frequencies.", "The lowest frequency is too near zero to tell whether the crystal would distort, since for such a vibration a real one under 20 cm⁻¹ can't be told from an imaginary one.", "By site, the lowest vibration's kinetic energy is 47% Bi2 and 35% Bi1.", "With an imaginary vibration, no element's frequency in step with its copies is given, nor the root mean square of all."], "on_the_method": {"caveats": ["The lowest frequency is too near zero to tell whether the crystal would distort, since for such a vibration a real one under 20 cm⁻¹ can't be told from an imaginary one."]}}, "run_times": {"this_calculation": ["Our DFT code, B3LYP DFPT Γ-point phonons with their ground state (20 atoms, 6 k-points): 23 min on 32 vCPUs (Intel Xeon).", "Our DFT code, r²SCAN DFPT Γ-point phonons with their ground state, 2 runs (20 atoms): 6.7 min (6 k-points) and 33 min (32 k-points) on 16 vCPUs (Intel Xeon).", "Together these used 23 vCPU-hours."]}}